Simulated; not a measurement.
{"film": "amorphous Ga–Zn oxide (Ga:Zn = 1:5)", "defect": "one H in an oxygen vacancy", "method": "Plane-wave PAW DFT in VASP 6.6.1, with the potentials In_d, Ga_d_GW, Zn, O and H, at 450 eV, in a periodic amorphous cell of about 72 metal atoms, made self-consistent at the one k-point (¼, ¼, ¼). Each run begins with a rough one in PBEsol, which in a charged cell gives a BRMIX warning, as it starts from neutral atoms. Every run is a single point at a structure that r²SCAN relaxed in our DFT code, in a cell that a learned potential had quenched. A defect's structure is a minimum from a search about one site. It needn't be the lowest there, nor its charge the stable one. The cell has one defect for about 100 O, and a uniform background cancels any charge. Its O are matched to the perfect film's by the least movement, which also names any vacant site, and a distance from the defect is from the nearest of that site and its H. r²SCAN and LAK are meta-GGAs, and HSE06 is a screened hybrid. A hyperfine coupling, as ESR or ENDOR sees it, is between the cell's one unpaired electron and a nucleus, with the atoms at rest, scalar relativity and no spin–orbit coupling. It has an isotropic (Fermi contact) part and a dipolar one, and its principal values include both. The core's polarisation is included for O, and left out for the metals. The nuclear g-factors are 5.586 for ¹H, −0.758 for ¹⁷O, 1.231 for ¹¹⁵In, 1.344 for ⁶⁹Ga and 0.350 for ⁶⁷Zn, from PySCF's table. An atom's spin is that within its own sphere, so the atoms' spins add up to less than one, and H's small sphere holds only about 37% of a neutral H atom's. The spread is the share of the atoms over which the spin lies, by the participation ratio of their spins' sizes. The pattern's standard deviation is that in field of all the ESR lines together, resolved splittings included, from the couplings of all the cell's In, Ga and H, taken as those isotopes, over all directions, at a g of 2 and in a much greater field. It isn't one line's width, and where one nucleus gives most of it, ESR may see separate lines. In, Ga and Zn count as bonded to O within 2.65, 2.35 and 2.5 Å, and to H within 2.45, 2.2 and 2.25, and H to O within 1.3.", "film's_making": "The film is modelled by 7 cubic, periodic and stoichiometric cells of 150 atoms, with no surface and no hydrogen of their own. A learned potential cooled each from a melt, at 30 K/ps from 1,900 to 700 K, at no pressure. Most compositions were cooled more slowly, but those like this one then tend to crystallise. 1 more of this film's cells was dropped for beginning to crystallise. r²SCAN relaxed the cells to zero pressure, though a cube keeps a shear stress of about 1 GPa, and aged them: it put a vacancy (neutral, and +2) or a proton at each O, or a hydride beside each metal atom, relaxed, undid that and relaxed again, and kept any form that was over 0.04 eV lower with no O–O or metal–metal bond. A wider search can still find lower ones. A sputtered or ALD film isn't made so, and its structure may differ.", "known_errors": "Such a form is almost never the stable one, and many sites have none. Of about 2,100, 99% lay over the mean of the two neighbouring charges in HSE06, and a neutral H atom by 1.7 to 3.2 eV. In eight small radicals in r²SCAN, each element's largest principal values were on average within 3% of those of PySCF with all electrons. In another, whose spin lies in a p orbital of O, r²SCAN's isotropic part there was 50% too large, and HSE06's 4%. At a Zn with spin in its d shell, the core's term that is left out can exceed the isotropic coupling. In six defects' cells in r²SCAN, four k-points moved the largest isotropic coupling by at most 3%, though in three the gap closed, so a larger cell, which wasn't tried, might not hold the electron so. LAK's and HSE06's values are at r²SCAN's structure, and would differ at their own. No second code has repeated a film.", "lab_check": "Against the largest principal values at ten nuclei, of interstitial Zn in ZnSe, H in CaF₂, muonium in MgO and the radicals ZnH, GaO and InO, HSE06's median miss was 5%, with eight within 30%, which passes our bars of 15% and three quarters. r²SCAN's was 5%, and LAK's 6%. But the only Ga and In among them, in GaO and InO, were 46 and 68% too small in HSE06, 30 and 44% in r²SCAN, and 10 and 12% in LAK. We found no measured coupling of a vacancy, or in a film.", "series": "Hyperfine couplings: single H atoms in oxygen vacancies in amorphous Ga–Zn oxide (Ga:Zn = 1:5)", "cell": {"name": "cell 2, site 83, from a later search", "atoms_with_no_defect": "Ga12 Zn60 O78", "side_Å": 12.43, "film's_density_g/cm³": 5.27}, "charge": "0", "hydrogen_is": "H on metal", "metals_about_the_vacant_site_in_the_perfect_film": "GaZn2", "atoms_within_4_Å_of_the_defect_or_described_below,_by_their_numbers_in_this_cell,_xyz_in_Å": "the vacant site: 0.30 0.08 -0.46; H 149: 0.00 0.00 0.00; Zn 32: -0.53 -1.52 -0.44; Zn 28: 0.85 0.05 1.52; O 73: 2.67 0.13 -1.19; Zn 37: 2.34 1.76 -0.11; Ga 3: 1.75 0.75 -2.65; Zn 48: 2.46 -1.66 -0.45; O 90: 1.41 2.37 -1.81; O 140: -1.43 2.22 1.19; O 99: 2.34 -1.11 1.38; O 80: 0.95 -2.75 -0.96; O 121: -0.47 0.03 2.92; O 115: -1.15 -2.42 1.30; O 116: -1.95 -1.63 -1.81; O 95: 0.31 0.29 -3.67; O 87: 2.02 1.77 1.80; Zn 52: -2.01 -1.07 2.40; O 92: -3.32 -0.22 0.92; Ga 9: -3.08 1.65 0.62; Zn 15: -1.19 1.83 3.09; Zn 53: -3.61 -1.32 -0.81; Zn 67: 3.43 -0.79 -4.07; Zn 17: 5.09 0.00 5.19", "about_this_form": ["A wider search in r²SCAN has since found a lower form at this site and charge."], "electrons": "one more than O²⁻, OH⁻, H⁻ and H₂ need", "spin's_spread": {"r²SCAN": 0.055, "LAK": 0.054, "HSE06": 0.047}, "atom_with_the_most_spin_in_its_sphere": {"r²SCAN": "Ga 3", "LAK": "O 73", "HSE06": "Ga 3"}, "nuclei,_which_are_any_H_and_the_atoms_with_the_most_spin_or_contact_density": [{"nucleus": "¹H of atom 149", "neighbours_(and_how_many_O_each_metal_has)": "Zn at 1.67 Å (3 O), Zn at 1.74 Å (3 O); nearest O at 2.90 and 2.92 Å", "spin_in_s,_p_and_d": {"r²SCAN": "0.002 0.000 0.000", "LAK": "0.002 0.000 0.000", "HSE06": "0.002 0.000 0.000"}, "isotropic_coupling_MHz": {"r²SCAN": 8.2, "LAK": 7.0, "HSE06": 5.7}, "principal_values_MHz": {"r²SCAN": [7.1, 7.7, 9.7], "LAK": [6.0, 6.6, 8.6], "HSE06": [4.6, 5.2, 7.3]}}, {"nucleus": "⁶⁹Ga of atom 3", "neighbours": "O at 1.82, 1.83 and 1.85 Å; nearest metal Zn at 2.68 Å", "from_the_defect_Å": 2.71, "in_the_perfect_film": "O at 1.83, 1.84, 1.84 and 1.89 Å; nearest metal Zn at 2.96 Å", "moved_from_there_Å": 0.92, "spin_in_s,_p_and_d": {"r²SCAN": "0.042 0.063 0.023", "LAK": "0.043 0.064 0.022", "HSE06": "0.047 0.070 0.025"}, "isotropic_coupling_MHz": {"r²SCAN": 806, "LAK": 812, "HSE06": 878}, "principal_values_MHz": {"r²SCAN": [754, 765, 898], "LAK": [757, 766, 914], "HSE06": [823, 832, 979]}}, {"nucleus": "¹⁷O of atom 73", "neighbours_(and_how_many_O_each_metal_has)": "Ga at 1.83 Å (3 O), Zn at 1.95 Å (4 O), Zn at 1.99 Å (4 O)", "from_the_defect_Å": 2.48, "in_the_perfect_film": "Ga at 1.84 Å (4 O), Zn at 1.90 Å (4 O), Zn at 1.98 Å (4 O)", "moved_from_there_Å": 1.1, "spin_in_s,_p_and_d": {"r²SCAN": "0.009 0.115 0.000", "LAK": "0.010 0.120 0.000", "HSE06": "0.010 0.112 0.000"}, "isotropic_coupling_MHz": {"r²SCAN": -83, "LAK": -88, "HSE06": -83}, "principal_values_MHz": {"r²SCAN": [-60, -60, -128], "LAK": [-66, -67, -132], "HSE06": [-60, -60, -128]}}, {"nucleus": "⁶⁷Zn of atom 67", "neighbours": "O at 1.95, 1.96 and 1.97 Å; nearest metal Ga at 2.68 Å", "from_the_defect_Å": 4.86, "in_the_perfect_film": "O at 1.90, 1.99, 2.00 and 2.01 Å; nearest metal Ga at 3.07 Å", "moved_from_there_Å": 0.22, "spin_in_s,_p_and_d": {"r²SCAN": "0.057 0.052 0.006", "LAK": "0.060 0.056 0.002", "HSE06": "0.061 0.054 0.006"}, "isotropic_coupling_MHz": {"r²SCAN": 259, "LAK": 263, "HSE06": 269}, "principal_values_MHz": {"r²SCAN": [249, 250, 279], "LAK": [252, 253, 284], "HSE06": [258, 259, 290]}}, {"nucleus": "¹⁷O of atom 95", "neighbours_(and_how_many_O_each_metal_has)": "Ga at 1.82 Å (3 O), Ga at 1.86 Å (4 O), Zn at 1.96 Å (4 O)", "from_the_defect_Å": 3.21, "in_the_perfect_film": "Ga at 1.84 Å (4 O), Ga at 1.86 Å (4 O), Zn at 1.93 Å (4 O)", "moved_from_there_Å": 0.09, "spin_in_s,_p_and_d": {"r²SCAN": "0.006 0.074 0.000", "LAK": "0.006 0.077 0.000", "HSE06": "0.007 0.072 0.000"}, "isotropic_coupling_MHz": {"r²SCAN": -54.6, "LAK": -57.4, "HSE06": -55.5}, "principal_values_MHz": {"r²SCAN": [-39.2, -39.6, -85.0], "LAK": [-42.7, -43.0, -86.6], "HSE06": [-40.0, -40.7, -85.8]}}, {"nucleus": "⁶⁷Zn of atom 37", "neighbours": "O at 1.93, 1.99, 2.03 and 2.05 Å; nearest metal Zn at 2.79 Å", "from_the_defect_Å": 2.67, "in_the_perfect_film": "O at 1.85, 1.89 and 1.98 Å; nearest metal Zn at 2.81 Å", "moved_from_there_Å": 0.81, "spin_in_s,_p_and_d": {"r²SCAN": "0.003 0.002 0.003", "LAK": "0.003 0.002 0.003", "HSE06": "0.003 0.002 0.002"}, "isotropic_coupling_MHz": {"r²SCAN": 15.7, "LAK": 14.0, "HSE06": 14.5}, "principal_values_MHz": {"r²SCAN": [14.5, 15.8, 16.8], "LAK": [12.9, 14.0, 15.2], "HSE06": [13.5, 14.4, 15.5]}}, {"nucleus": "⁶⁷Zn of atom 17", "neighbours": "O at 1.94, 1.94, 1.94 and 2.11 Å; nearest metal Zn at 2.86 Å", "from_the_defect_Å": 7.27, "in_the_perfect_film": "O at 1.93, 1.93, 1.95 and 2.22 Å; nearest metal Zn at 2.86 Å", "moved_from_there_Å": 0.05, "spin_in_s,_p_and_d": {"r²SCAN": "0.002 0.003 0.003", "LAK": "0.002 0.003 0.002", "HSE06": "0.002 0.003 0.002"}, "isotropic_coupling_MHz": {"r²SCAN": 9.6, "LAK": 8.3, "HSE06": 8.2}, "principal_values_MHz": {"r²SCAN": [8.6, 8.9, 11.3], "LAK": [7.3, 7.6, 10.1], "HSE06": [7.4, 7.6, 9.7]}}], "ESR_pattern's_standard_deviation_mT": {"whole": {"r²SCAN": 32.3, "LAK": 32.6, "HSE06": 35.2}, "without_the_nucleus_that_adds_most": {"r²SCAN": 1.0, "LAK": 1.2, "HSE06": 1.1}}, "run_times": ["r²SCAN single point with spin, and hyperfine couplings, in VASP (150 atoms): 890 s on 16 vCPUs (AMD EPYC).", "LAK single point with spin, and hyperfine couplings, in VASP (150 atoms): 1,797 s on 16 vCPUs (AMD EPYC).", "HSE06 single point with spin, and hyperfine couplings, in VASP (150 atoms): 2,832 s on 32 vCPUs (Intel Xeon)."]}